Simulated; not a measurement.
{"material": "amorphous Bi₅₈W₁₈Nb₁₂Ta₁₂ oxide", "nominal_atomic_percent": {"Bi": 19.27, "Nb": 3.99, "O": 66.78, "Ta": 3.99, "W": 5.98}, "how_its_cells_were_made": "The learned potential PET-MAD-S 1.6 cooled 6 melts of about 100 atoms (starting temperature 3500 to 3900 K) at 76 to 86 K/ps, with its pressure corrected to DFT's, to 45% of their starting temperature, and then to 300 K in a few ps. VASP, in r²SCAN+rVV10 without spin, then relaxed each glass's atoms and volume at 0 K. Springs kept the hot anions from pairing. So fast a quench leaves more disorder than a real glass has, and the composition may really crystallise or unmix.", "cell": "Number 3 of 5. One cell's values scatter about the glass's.", "atoms_in_the_cell": {"Bi": 20, "Nb": 4, "O": 68, "Ta": 4, "W": 6}, "structure": {"method": "A learned potential's quench, last relaxed in r²SCAN+rVV10 by our DFT code.", "cubic_cell_side_angstrom": 11.846, "positions_angstrom": {"Bi": [[8.1, 2.45, 1.05], [5.45, 8.76, 0.46], [0.13, 4.41, 11.56], [11.71, 5.85, 5.72], [5.9, 8.55, 3.83], [5.68, 7.36, 8.53], [3.31, 2.38, 2.18], [7.09, 11.65, 6.09], [4.45, 1.66, 7.81], [2.35, 10.18, 1.79], [0.88, 1.96, 8.1], [9.85, 2.32, 6.05], [5.56, 11.62, 2.55], [8.51, 6.23, 11.26], [6.59, 4.2, 7.52], [9.72, 0.26, 8.92], [1.15, 0.27, 4.78], [2.12, 6.2, 2.74], [8.93, 10.3, 1.27], [11.76, 9.56, 7.59]], "Nb": [[0.19, 8.96, 4.03], [10.13, 6.92, 2.29], [7.99, 6.3, 5.25], [8.28, 9.02, 9.58]], "O": [[5.9, 10.71, 4.49], [11.11, 4.0, 4.09], [5.11, 11.16, 11.79], [4.69, 3.68, 5.26], [1.6, 11.38, 11.41], [10.43, 8.77, 3.04], [4.25, 4.55, 2.28], [10.51, 2.94, 1.58], [5.32, 7.09, 1.78], [1.07, 8.69, 9.57], [11.78, 8.0, 5.69], [6.46, 6.1, 3.92], [9.4, 10.08, 8.43], [8.34, 3.0, 7.7], [6.87, 9.03, 8.24], [9.19, 0.48, 6.84], [8.9, 7.73, 1.08], [1.27, 3.92, 6.78], [6.92, 7.55, 10.41], [2.08, 2.72, 3.96], [7.8, 4.84, 9.37], [11.71, 11.64, 8.47], [3.28, 0.15, 2.52], [0.02, 1.45, 6.22], [4.65, 11.41, 7.29], [3.76, 1.46, 10.41], [2.08, 10.09, 7.25], [5.95, 2.07, 0.32], [4.46, 9.62, 2.24], [8.86, 2.49, 10.74], [7.57, 1.28, 4.54], [6.88, 3.6, 2.93], [3.12, 8.43, 11.79], [0.42, 8.67, 0.49], [1.98, 8.5, 3.46], [1.16, 4.2, 2.04], [9.51, 7.71, 9.82], [11.5, 1.37, 3.66], [9.1, 6.05, 3.52], [10.67, 2.67, 8.17], [0.09, 1.85, 10.5], [0.92, 6.41, 7.68], [6.03, 1.71, 6.42], [9.57, 5.9, 6.19], [0.63, 10.68, 3.11], [10.66, 5.71, 0.96], [6.87, 6.27, 6.98], [2.29, 5.39, 4.68], [3.1, 6.49, 9.36], [7.98, 0.39, 1.43], [1.0, 1.63, 1.4], [1.24, 6.22, 11.36], [4.49, 8.53, 6.59], [4.12, 9.29, 9.22], [3.57, 4.69, 7.32], [1.55, 4.13, 9.52], [6.97, 9.49, 2.09], [4.97, 1.82, 3.49], [7.37, 4.14, 5.5], [6.98, 5.06, 0.7], [7.8, 8.1, 5.08], [2.92, 1.88, 6.4], [10.5, 4.83, 10.05], [8.13, 10.11, 11.1], [10.67, 11.69, 0.2], [6.3, 0.8, 9.47], [11.82, 10.42, 5.48], [0.09, 6.76, 3.3]], "Ta": [[6.3, 2.75, 4.53], [5.94, 5.31, 2.23], [2.79, 3.71, 5.55], [9.26, 3.61, 9.35]], "W": [[2.19, 5.35, 8.37], [3.81, 9.82, 7.59], [1.5, 7.99, 11.13], [5.32, 0.88, 10.96], [11.78, 2.98, 2.83], [0.36, 0.69, 11.82]]}}, "density": {"method": "The volume that VASP's r²SCAN+rVV10 gave after the learned potential's quench.", "known_error": "It was 4% from the measured density (root mean square) in 45 oxide glasses and dense films.", "g_per_cm3": 7.46}, "thermal_conductivity": {"method": "Calculated by the harmonic theory of Allen and Feldman, in r²SCAN+rVV10 without spin, by our plane-wave PAW DFT code. That relaxed the cell's atoms again at its volume, to 0.003 eV/Å, and found its force constants by perturbation theory, at 500 eV and Γ. They were interpolated to 4×4×4 wavevectors, with the long-ranged forces of the Born charges. A mode's diffusivity sums its couplings to the others by the heat flux, and we gave that sum's delta function a Gaussian's standard deviation of 0.88 meV, which is four spacings of the lower half of the modes. The modes have Bose–Einstein statistics, and the structure is frozen at every temperature. Anharmonicity, the long free paths of sound waves, any electrons' heat and a film's interfaces are left out.", "known_error": "It usually reads low, and it failed its check on films. For about 55 bulk oxide glasses at room temperature, it gave a median 0.8 of the measured value, and 0.65 to 1.1 for eight in ten. About a quarter of those were measured as diffusivities, which we multiplied by our own heat capacities. For 19 oxide and nitride films the median was 0.8 too, but that range was 0.5 to 1.6, and it predicted the changes between one laboratory's films no better than assuming none. In–Zn and In–Ga–Zn oxides read 0.45 to 0.75, and no oxide of Hf or Zr could be checked. Other temperatures are nearly unchecked, and the cold values can be much lower still, as Si₃N₄'s was at 100 K.", "at_300_k_w_per_m_k": 0.482, "along_x_y_and_z_at_300_k_w_per_m_k": [0.446, 0.542, 0.457], "by_temperature_w_per_m_k": {"100 K": 0.279, "150 K": 0.356, "200 K": 0.412, "250 K": 0.452, "300 K": 0.482, "400 K": 0.519, "500 K": 0.541, "600 K": 0.554}}, "dielectric_response": {"method": "Perturbation theory in r²SCAN+rVV10 by our DFT code, on a shifted 2×2×2 mesh, with the ions' part from the harmonic modes at Γ. One soft mode can dominate that part in a cell.", "known_error": "These weren't themselves checked against measurements. In 356 oxide cells both constants were a median 2% above those of a method in VASP, whose static constant erred by about 25% against measured oxides. That one was 1.6 to 1.8 times too high for five of nine films with much La or Zr, and only 0.4 to 0.6 of the four highest measured constants, those of Nb₂O₅, SrTa₂O₆, LaLuO₃ and a bismuth borate.", "electronic_dielectric_constant": 4.57, "static_dielectric_constant": 27.4, "mean_born_charges_e": {"Bi": 4.41, "Nb": 5.61, "O": -2.38, "Ta": 6.02, "W": 4.56}}, "notes_on_the_results": {"remarks": ["One melt gave no relaxation. The relaxation stalled."]}, "run_times": ["r²SCAN+rVV10 relaxation, perturbation theory with a field and Allen–Feldman sums in our DFT code (102 atoms): 841 s on 16 vCPUs (AMD EPYC)."]}